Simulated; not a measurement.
{"formula": "LiBa2GaSe4", "space_group": "P2_1/m", "property": "refractive index and optical absorption", "method": {"name": "r²SCAN+rVV10 by independent particles, moved to HSE06's gap, without excitons, local fields, phonons or spin–orbit coupling", "program": "dft", "known_error": "In our tests on 54 crystals with direct gaps over 1.2 eV, it missed the refractive index measured below the gap by 3% on average, while Abbe numbers were about a quarter too high, and absorption near the edge was often only half the measured."}, "notes": ["The onsets share the error of HSE06's gap. In our tests on 150 semiconductors to which it gave 1 to 4 eV, HSE06 missed the measured gap by 0.3 eV on average, and was up to about 1 eV too narrow in ionic ones.", "Coordinates of k are in the reciprocal axes of the conventional cell.", "The remaining notes are on the crystal's structure and ground state.", "The gap in r²SCAN+rVV10 is typically 20 to 30% too narrow, by our tests."], "caution": "Some of these results are doubtful; see the notes after them.", "values": {"refractive_index_at_long_wavelengths": 2.31, "electronic_permittivity": 5.35, "refractive_index_at_589_nm": 2.44, "refractive_index_at_589_nm_by_polarisation": {"along b": 2.42, "nearly perpendicular to the bc plane": 2.44, "at 3° from c": 2.46}, "birefringence_at_long_wavelengths": 0.046, "birefringence_at_589_nm": 0.038, "abbe_number": 13, "onset_of_direct_absorption_at_1_per_μm_eV": 3.03, "onset_above_band_gap_eV": 0.43, "onset_of_direct_absorption_at_10_per_μm_eV": 3.62, "direct_absorption_at_589_nm_per_μm": 0, "efficiency_of_an_ideal_solar_cell_0.5_μm_thick_by_direct_absorption_percent": 3.5}, "structure": {"cell": {"a": 7.503, "b": 7.267, "c": 8.558, "beta": 106.6}, "sites": [["Li", "2e", 0.2278, 0.25, 0.3061], ["Ba", "2e", 0.7499, 0.25, 0.4384], ["Ba", "2e", 0.7615, 0.25, 0.9396], ["Ga", "2e", 0.2274, 0.25, 0.8059], ["Se", "2e", 0.4044, 0.25, 0.0892], ["Se", "2e", 0.4079, 0.25, 0.6122], ["Se", "4f", 0.0111, -0.0003, 0.7479]], "relaxed_in": "r²SCAN+rVV10", "starting_structure": "a guess, made by putting other elements into another crystal's structure, and relaxing or resizing it with learned potentials"}, "ground_state": {"method": "r²SCAN+rVV10", "program": "dft", "energy_above_hull_meV_per_atom": 5, "magnetic_order": "none"}, "notes_on_the_results": {"notes": ["Every transition is moved up by 0.48 eV, which makes the least direct gap 2.82 eV, as in HSE06. The band gap in HSE06 is 2.60 eV, and without phonons nothing is absorbed between the two.", "The transition across r²SCAN+rVV10's least direct gap, at the zone-boundary point k = (0.5, 0, 0), is forbidden or nearly so: its Kane energy 2|p|²/m is under 0.01 eV. The first transition at that point whose mean Kane energy is 1 eV or more lies 0.96 eV higher.", "Some polarisation reaches 1 per μm at 2.98 eV, and at 3.49 eV all of them do, a spread of 0.51 eV. The first polarisation lies along b and the last nearly perpendicular to the ab plane, 90° apart.", "Up to 10 eV, the mean ε₂, smoothed by 0.1 eV, has a peak of 11 at 6.3 eV.", "Sunlight (AM1.5G) offers 5.1 mA/cm² above the band gap of 2.60 eV, of which a film 500 nm thick on a mirror, with no reflection at its front, absorbs 1.7 by direct transitions. With only the radiative loss of a perfect absorber with that gap, a film's efficiency would be 3.5%.", "Spin–orbit coupling, which is left out, narrows the band gap by 0.05 eV, and may move the onsets by as much."]}, "run_times": {"this_property": ["HSE06 single point with band energies (16 atoms, 24 k-points, bands at 3 k-points): 23 s on 16 vCPUs (Intel Xeon).", "r²SCAN+rVV10 single point with independent-particle optics (16 atoms, 40 k-points, 200 bands, k·p interpolation between the k-points): 2.8 min on 4 vCPUs (Intel Xeon).", "r²SCAN+rVV10 single point with independent-particle optics (16 atoms, 40 k-points, 1 k-point for the optics, 50 empty bands): 66 s on 4 vCPUs (Intel Xeon).", "Together these used 22 vCPU-minutes."]}}